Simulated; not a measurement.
{"formula": "CaY3Au2", "space_group": "Pmc2_1", "property": "relaxed structure and formation energy", "method": {"name": "r²SCAN", "program": "our DFT code", "known_error": "On alloys and other crystals with few anions or none in our tests, it missed measured formation enthalpies by 0.05 eV per atom and volumes by 1.5% on average. Its competing phases and elements may have used any of our builds. Put on one zero, their energies agreed within 0.13 meV per atom in nine of ten, but about one magnetic run in fifty ended in another state."}, "notes": ["A learned potential took the relaxation's first steps, and DFT finished it. No distortion of lower symmetry was looked for, except any that an order of spins or orbitals brings, so the crystal may be unstable against one.", "The values with spin–orbit coupling rest on a further run, with no atom moved. All the others leave it out. In our tests on six compounds, our DFT code and VASP differed by 0.01 eV per atom on average in the coupling's effect on the formation energy.", "The hull is built from a list of measured and predicted phases of these elements, in the same method. Most of those were relaxed by a learned potential and then loosely by DFT, which in a few left the potential's cell as it was.", "In our tests the cohesive energies of 22 transition metals missed by 0.4 eV per atom on average, and a compound carries its elements' errors in proportion.", "The states at the Fermi level are averaged over about 0.1 eV.", "A label such as Y1 counts that element's sites, in the structure's order.", "The formation energy is relative to fcc Ca, hcp Y (ferromagnetic in r²SCAN, unlike the real metal; the moments lower that metal by about 40 meV per Y atom) and fcc Au.", "Our list of phases has no other structure of this formula, so none was compared."], "structure": {"cell": {"a": 4.936, "b": 8.917, "c": 7.334}, "sites": [["Ca", "2a", 0, 0.077, 0], ["Y", "2a", 0, 0.3306, 0.3709], ["Y", "2b", 0.5, 0.1717, 0.6645], ["Y", "2b", 0.5, 0.4247, 0.0333], ["Au", "2a", 0, 0.3549, 0.7654], ["Au", "2b", 0.5, 0.1548, 0.2711]], "relaxed_in": "r²SCAN", "before_relaxation": {"source": "a calculated one from the Alexandria database", "space_group": "Pmc2_1", "cell": {"a": 4.965, "b": 8.959, "c": 7.348}, "sites": [["Ca", "2a", 0, 0.0746, 0], ["Y", "2a", 0, 0.3288, 0.3711], ["Y", "2b", 0.5, 0.1749, 0.6676], ["Y", "2b", 0.5, 0.427, 0.0373], ["Au", "2a", 0, 0.356, 0.768], ["Au", "2b", 0.5, 0.1523, 0.2719]]}}, "values": {"formation_energy_eV_per_atom": -0.68, "energy_above_hull_meV_per_atom": 14, "cohesive_energy_eV_per_atom": 4.23, "band_gap_eV": 0.0, "states_at_fermi_level_per_eV_per_atom": 0.85, "unenhanced_sommerfeld_coefficient_mJ_per_K2_per_mol_of_atoms": 2.01, "density_g_per_cm3": 7.21, "volume_Å3_per_atom": 26.9, "magnetic_order": "none", "formation_energy_with_spin_orbit_eV_per_atom": -0.714, "band_gap_with_spin_orbit_eV": 0.0, "states_at_fermi_level_with_spin_orbit_per_eV_per_atom": 0.86, "dimensions_of_bonding": 3, "is_polar": true, "nearest_neighbours_Å": {"Y–Au": 2.89, "Ca–Au": 3.02}, "neighbours": {"Ca": "5 Au (1 at 3.02, 2 at 3.24 and 2 at 3.63 Å), 6 Y at 3.53 to 3.76 Å and 2 Ca at 3.92 Å", "Y1": "4 Au (1 at 2.90, 1 at 2.91 and 2 at 3.01 Å), 6 Y (2 at 3.50, 2 at 3.57 and 2 at 3.59 Å) and 2 Ca at 3.54 and 3.76 Å", "Y2": "4 Au (1 at 2.89, 1 at 3.01 and 2 at 3.05 Å), 4 Y (1 at 3.52, 2 at 3.57 and 1 at 3.73 Å) and 4 Ca (2 at 3.53 and 2 at 3.59 Å)", "Y3": "5 Au (1 at 2.97, 2 at 3.22 and 2 at 3.59 Å) and 6 Y at 3.50 to 3.73 Å", "Au1": "8 Y at 2.90 to 3.59 Å and 1 Ca at 3.02 Å", "Au2": "5 Y (1 at 2.89, 1 at 2.97 and 3 at 3.01 Å) and 4 Ca (2 at 3.24 and 2 at 3.63 Å)"}, "lowest_mixture_of_other_formulas": [{"formula": "Y2Au", "space_group": "Pnma", "share_of_atoms": 0.7, "formation_energy_eV_per_atom": -0.709, "structure_is_from": "the Materials Project"}, {"formula": "Ca5Au2", "space_group": "C2/c", "share_of_atoms": 0.233, "formation_energy_eV_per_atom": -0.573, "structure_is_from": "the Materials Project"}, {"formula": "YAu", "space_group": "Cmcm", "share_of_atoms": 0.067, "formation_energy_eV_per_atom": -0.957, "structure_is_from": "the Materials Project"}], "energy_above_that_mixture_meV_per_atom": 14}, "notes_on_the_results": {"notes": ["The relaxed crystal is itself among the listed phases, one from Alexandria.", "No lower state came from starting with parallel or opposed spins."]}, "run_times": {"relaxation_and_ground_state": ["The learned potential PET-MAD, first guess at the structure, which DFT may not use (12 atoms): 12 s on 4 vCPUs (AMD EPYC).", "Our DFT code, r²SCAN single point, 11 runs (12 atoms): from 21 s (108 k-points, light settings) to 50 s (108 k-points, spin-polarised, light settings) on 4 vCPUs (AMD EPYC), summing to 8.0 min.", "Our DFT code, r²SCAN single point, 7 runs (12 atoms): from 17 s (280 k-points) to 25 s (108 k-points, spin-polarised, light settings) on 16 vCPUs (AMD EPYC), summing to 2.4 min.", "Our DFT code, r²SCAN relaxation (12 atoms, 120 k-points, 6 steps): 20 s on 16 vCPUs (AMD EPYC).", "Our DFT code, r²SCAN single point with band energies (12 atoms, 144 k-points, bands at 156 k-points): 35 s on 16 vCPUs (AMD EPYC).", "Our DFT code, r²SCAN single point with density of states (12 atoms, 72 k-points, 576-point k-mesh for the density of states): 26 s on 16 vCPUs (AMD EPYC).", "Our DFT code, r²SCAN+SOC single point with density of states (12 atoms, 72 k-points, 576-point k-mesh for the density of states): 63 s on 16 vCPUs (AMD EPYC).", "Together these used 1.8 vCPU-hours."]}}